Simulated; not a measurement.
{"step": "Si–H + HF → Si–F + H₂", "site": "a dangling bond on Si, backed by three Si", "place": "0.5 Å into the Si from interface 2, the lower (001) face of Si under Al₂O₃", "stack": "Al₂O₃ on Si(001)", "series": ["a molecule that takes the H off one passivated site (at H126, a dangling bond on Si, backed by three Si) in a stack of Al₂O₃ on Si(001), by the molecule", "the step X–H + HF → X–F + H₂ (X is the site's own atom), at the dangling bonds in a stack of Al₂O₃ on Si(001)"], "model": "The clean cell has 255 atoms and is 10.9 × 10.9 Å in the plane. It repeats 17 Å of Si and 15 Å of amorphous Al₂O₃, with no vacuum. The cell is a periodic stack of 17 Å of Si(001), at its own r²SCAN lattice in the plane, and 15 Å of amorphous Al₂O₃, of about 3.2 g/cm³. The channel's two faces have 24 Si–O and 4 Si–H bonds, and 2 Si–Si between their own atoms. The film has just enough oxygen to close every shell. The learned potentials NEP89 and PET-MAD melted the film and cooled it over about 110 ps, with restraints that kept the faces' chosen bonds, the layers and a small dipole, and kept it from crystallising. It was chosen from several such quenches for a clean gap and a weak field in the channel, in r²SCAN. r²SCAN made and undid 12 defects in it, to let it settle, and relaxed its atoms and its period. A real interface has many local structures, and this is only one model. The disorder of so small a cell leaves a built-in field of about 0.7 V/nm in the film, in HSE06, which shifts its levels with depth.", "method": "Plane-wave PAW DFT in our DFT code, with waves that fade out about a cutoff of 510 eV and end at 561, the one k-point (¼, ¼, ¼) and 0.01 eV of Gaussian smearing. A model of springs sketched routes for this step, with its possible partners and the sides from which they meet. A learned potential followed those, and proposed 2 routes. The meta-GGA r²SCAN took a single point at each one's top, and relaxed the ends of each, with all atoms free in a fixed lattice. It ran a climbing-image nudged elastic band of five inner images on 2 of them, and the one with about the lowest top is given, with a preference for the named bonds and for low ends. The screened hybrid HSE06 then relaxed that route's ends and band again. The values in the double range-separated hybrid HISS are single points on HSE06's structures. The values in r²SCAN+rVV10 and the GGA RPBE are single points on r²SCAN's structures. The periodic images of each stage's fitted dipole are removed by this study's own model of layered dielectrics. Every functional's start, top and end were solved with a search for lower electronic states. This is one step at one site of one model, and another mechanism can be lower. The energies have no vibrations, tunnelling or temperature.", "known_errors": "Against 10 measured activation energies of H₂'s reaction with dangling bonds and of the H's loss, with zero-point terms, HSE06 was 0.35 eV off on average (16% of their size). That missed our marks, but beat predicting no change between like cases. The others' mean misses were: HISS 0.36 eV (17%), r²SCAN 0.39 eV (18%). At the Si and Ge of a channel, its barriers counted from H₂ in the gas were on average 0.33 eV too low (21%), and its energies to free an H atom 0.48 eV too high (18%). Some of the measured barriers count from H₂ dissolved in the oxide, which could move that first error by 0.1 eV (6%) either way. Those are all in Si, SiGe, SiC or SiO₂, and no other material's, passivant's or step's energy was checked. In 162 cases drawn at random, a wider search from another seed found a top over 0.1 eV lower in r²SCAN for 11, by up to 1.05 eV (65% of its barrier). In 124 cases, VASP's r²SCAN barrier on the same structures differed by 0.01 eV on average (0.9%). A site alone was relaxed once from the clean stack's structure, with no search for lower forms. ", "conventions": "The reaction energy is the end's less the start's. Each is this route's own local minimum, with the reactants or the products side by side, and their lowest form can lie well under it. Atoms keep their numbers in the clean stack, but for added ones and the site's own H, which follow those, and z runs across the layers. Each near atom is given in one periodic image, so a bond may cross the cell's edge. An IAO charge is an atom's charge in our DFT code's intrinsic atomic orbitals.", "bonds_in_HSE06": {"broken": ["Si8–H256", "Al136–F257", "F257–H258"], "formed": ["Si8–F257", "H256–H258"]}, "barrier_eV": {"HSE06": 1.38, "HISS": 1.52, "r²SCAN": 1.3, "r²SCAN+rVV10": 1.29, "RPBE": 1.03}, "reverse_barrier_eV": {"HSE06": 1.9, "HISS": 2.08, "r²SCAN": 1.83, "r²SCAN+rVV10": 1.81, "RPBE": 1.66}, "reaction_energy_eV": {"HSE06": -0.52, "HISS": -0.56, "r²SCAN": -0.54, "r²SCAN+rVV10": -0.52, "RPBE": -0.63}, "eV over the neutral passivated site alone and HF in the gas": {"start": {"HSE06": 0.0, "HISS": -0.04, "r²SCAN": -0.21, "r²SCAN+rVV10": -0.37, "RPBE": 0.41}, "top": {"HSE06": 1.38, "HISS": 1.48, "r²SCAN": 1.09, "r²SCAN+rVV10": 0.93, "RPBE": 1.43}, "end": {"HSE06": -0.52, "HISS": -0.6, "r²SCAN": -0.75, "r²SCAN+rVV10": -0.88, "RPBE": -0.22}}, "eV over the neutral passivated site alone and H₂ in the gas": {"start": {"HSE06": 0.87, "HISS": 0.87, "r²SCAN": 0.86, "r²SCAN+rVV10": 0.75, "RPBE": 1.3}, "top": {"HSE06": 2.26, "HISS": 2.39, "r²SCAN": 2.16, "r²SCAN+rVV10": 2.04, "RPBE": 2.33}, "end": {"HSE06": 0.35, "HISS": 0.31, "r²SCAN": 0.32, "r²SCAN+rVV10": 0.23, "RPBE": 0.67}}, "reaction_energy_between_the_separated_parts_eV": {"HSE06": -0.88, "HISS": -0.91, "r²SCAN": -1.07, "r²SCAN+rVV10": -1.11, "RPBE": -0.89}, "agreement_of_the_functionals": {"spread_of_the_barrier": "0.49 eV, or 36% of HSE06's barrier", "all_give_the_reaction_energy_one_sign": true}, "paths": {"HSE06": {"distance_along_it_angstrom": [0.0, 0.8, 1.65, 2.5, 3.65, 4.57, 5.47], "uncorrected_energy_eV": [0.0, 0.25, 1.38, 0.3, -0.17, -0.39, -0.53], "lengths_angstrom": {"Si8–H256": [1.52, 1.53, 1.7, 2.26, 2.86, 2.83, 2.97], "Si8–F257": [3.16, 2.84, 2.09, 1.66, 1.63, 1.63, 1.62], "Al136–F257": [2.12, 2.51, 3.1, 3.48, 3.53, 3.57, 3.64], "H256–H258": [1.33, 1.3, 0.92, 0.74, 0.74, 0.74, 0.75], "F257–H258": [0.96, 0.96, 1.27, 1.85, 1.97, 2.26, 2.64]}}, "r²SCAN": {"distance_along_it_angstrom": [0.0, 0.79, 1.59, 2.46, 3.54, 4.47, 5.48], "uncorrected_energy_eV": [0.0, 0.27, 1.29, 0.25, -0.18, -0.4, -0.54], "lengths_angstrom": {"Si8–H256": [1.52, 1.53, 1.71, 2.27, 2.77, 2.76, 2.92], "Si8–F257": [3.14, 2.81, 2.12, 1.67, 1.64, 1.63, 1.63], "Al136–F257": [2.1, 2.47, 3.02, 3.42, 3.47, 3.51, 3.6], "H256–H258": [1.31, 1.28, 0.91, 0.74, 0.74, 0.74, 0.75], "F257–H258": [0.97, 0.97, 1.3, 1.86, 2.01, 2.35, 2.64]}}}, "hydrogen's_vibrations_in_r²SCAN": {"moving_atoms_with_all_others_held": ["H256", "H258"], "harmonic_modes_per_cm": {"start": [458, 632, 737, 1019, 1951, 2986], "top": ["734i", 262, 993, 1021, 1591, 2340], "end": [323, 432, 474, 516, 625, 4185]}, "zero_point_energy_to_add_eV": {"barrier": {"H": -0.098, "D": -0.069}, "reverse_barrier": {"H": -0.022, "D": -0.015}, "reaction_energy": {"H": -0.076, "D": -0.054}}}, "rates": {"about": "Estimates as (kT/h) exp(−barrier/kT), with any zero-point term above, and with no entropy or tunnelling. They are for atoms that already lie as at that end, so the supply of a reactant isn't in them. A barrier under 0.15 eV has none, nor has a path with no top between its ends, or an end that is held or that lies over a dip. The isotope ratio is from the harmonic partition functions of the modes above. An error of 0.1 eV is a factor of 18 at 125 °C, and of 6 at 400 °C.", "forward at 125 °C": {"log10_per_second": {"HSE06": -3.3, "HISS": -5.1, "r²SCAN": -2.3, "r²SCAN+rVV10": -2.2, "RPBE": 1.1}, "spread_in_decades": 6.2, "rate_over_that_with_D_for_every_moving_H": 2.5}, "forward at 400 °C": {"log10_per_second": {"HSE06": 3.5, "HISS": 2.5, "r²SCAN": 4.1, "r²SCAN+rVV10": 4.2, "RPBE": 6.2}, "spread_in_decades": 3.7, "rate_over_that_with_D_for_every_moving_H": 1.9}, "reverse at 125 °C": {"log10_per_second": {"HSE06": -10.9, "HISS": -13.1, "r²SCAN": -10.0, "r²SCAN+rVV10": -9.7, "RPBE": -7.8}, "spread_in_decades": 5.3, "rate_over_that_with_D_for_every_moving_H": 1.9}, "reverse at 400 °C": {"log10_per_second": {"HSE06": -0.9, "HISS": -2.3, "r²SCAN": -0.4, "r²SCAN+rVV10": -0.2, "RPBE": 0.9}, "spread_in_decades": 3.2, "rate_over_that_with_D_for_every_moving_H": 1.8}}, "electrons_in_HSE06": {"gap of Si, eV": 1.13, "start": {"iao_charges": {"H256": -0.12, "F257": -0.4, "H258": 0.44, "Si8": 0.07}}, "top": {"iao_charges": {"H256": -0.06, "F257": -0.56, "H258": 0.26, "Si8": 0.35}}, "end": {"iao_charges": {"H256": -0.07, "F257": -0.53, "H258": 0.08, "Si8": 0.59}}}, "ends_in_HSE06": {"start": [{"atom": "H256", "bonds_angstrom": {"Si8": 1.517}}, {"atom": "F257", "bonds_angstrom": {"H258": 0.957, "Al136": 2.122}, "bond_angles_degrees": [125.9]}, {"atom": "H258", "bonds_angstrom": {"F257": 0.957}}, {"atom": "Si8", "bonds_angstrom": {"H256": 1.517, "Si16": 2.322, "Si15": 2.346, "Si5": 2.405}, "bond_angles_degrees": [101.1, 106.7, 109.0, 110.7, 114.3, 115.0]}], "end": [{"atom": "H256", "bonds_angstrom": {"H258": 0.753}}, {"atom": "F257", "bonds_angstrom": {"Si8": 1.622}}, {"atom": "H258", "bonds_angstrom": {"H256": 0.753}}, {"atom": "Si8", "bonds_angstrom": {"F257": 1.622, "Si15": 2.343, "Si16": 2.355, "Si5": 2.398}, "bond_angles_degrees": [105.5, 107.5, 108.1, 110.1, 112.2, 113.1]}]}, "near_atoms_in_HSE06_angstrom": {"start": {"H258": [-0.59, -0.33, -0.34], "H256": [0.13, 0.5, 0.4], "F257": [-1.21, -0.79, -0.91], "Si8": [-0.52, 0.78, 1.74], "O184": [1.09, -1.45, -2.41], "O121": [1.94, -2.37, 0.19], "O203": [3.1, 0.25, -1.11], "Si15": [-1.48, -1.09, 2.78], "Al136": [-0.73, -1.73, -2.75], "Al150": [2.31, -0.23, -2.51], "Si16": [1.26, 1.71, 2.91], "O246": [-1.11, -0.08, -3.42], "Al255": [1.48, -2.96, -1.38], "Si5": [-2.28, 2.39, 1.44], "O222": [-0.34, -3.19, -1.75], "O123": [-2.58, 2.5, -0.14], "O125": [-2.87, -2.86, 0.06], "Si7": [-3.19, -2.14, 1.45], "O119": [2.97, 2.98, 0.06], "Si3": [2.82, -2.76, 1.47], "O195": [-2.72, -1.85, -2.78], "Al163": [3.96, 1.59, -0.61], "Si1": [2.42, 3.32, 1.62], "O135": [-3.64, 1.04, -2.62], "Al229": [-3.33, -2.99, -1.58], "Al140": [-3.15, -0.26, -3.61], "Si19": [2.66, 0.27, 4.14], "Si11": [3.98, -1.09, 2.75], "Si23": [-2.74, 0.23, 4.31], "Si22": [-0.08, 3.02, 4.32], "O122": [5.16, 1.24, 0.53], "Si4": [-5.25, 0.2, 1.65]}, "top, those over 0.1 Å from the start": {"H258": [0.0, 0.0, 0.0], "H256": [0.71, 0.2, 0.55], "F257": [-1.24, -0.03, -0.28], "Si8": [-0.57, 0.67, 1.57], "Si16": [1.2, 1.65, 2.83], "O123": [-2.63, 2.61, -0.14]}, "end, those over 0.1 Å from the start": {"H258": [2.37, 0.01, 0.55], "H256": [2.3, 0.26, 1.26], "F257": [-0.21, 0.36, 0.1], "Si8": [-0.61, 0.74, 1.63], "O203": [3.26, 0.26, -1.28], "Si16": [1.18, 1.67, 2.84], "O195": [-2.65, -1.81, -2.72]}}, "other_routes_in_r²SCAN": ["Its top lies 0.03 eV over the given one's."], "run_times": ["r²SCAN relaxation in our DFT code (255 atoms): 63 s on 16 vCPUs (AMD EPYC).", "r²SCAN single point with a search for lower states in our DFT code, 5 runs (255 to 257 atoms): 99 to 223 s each on 16 vCPUs (AMD EPYC, Intel Xeon, Intel Xeon 6975P-C).", "sketches of the reaction's routes from a model of springs: 5 s on 2 vCPUs (AMD EPYC).", "searches for saddles and their ends with a learned potential, and not DFT (257 atoms): 104 s on one shared H100.", "r²SCAN single point in our DFT code, 2 runs (257 atoms): 32 to 81 s each on 16 vCPUs (AMD EPYC, Intel Xeon).", "r²SCAN relaxation of a reaction's end in our DFT code, 4 runs (257 atoms): 75 to 124 s each on 16 vCPUs (AMD EPYC, Intel Xeon).", "r²SCAN elastic band in our DFT code, 2 runs (257 atoms): 642 to 1,044 s each on 16 vCPUs (AMD EPYC, Intel Xeon).", "r²SCAN relaxation of a reaction's end in our DFT code (255 atoms): 10 s on one H100.", "HSE06 relaxation in our DFT code (255 atoms): 289 s on 16 vCPUs (AMD EPYC).", "HSE06 single point with a search for lower states in our DFT code (255 atoms): 433 s on 32 vCPUs (AMD EPYC).", "HSE06 relaxation of a reaction's end in our DFT code, 2 runs (255 to 257 atoms): 287 to 562 s each on 16 vCPUs (AMD EPYC, Intel Xeon).", "HSE06 relaxation of a reaction's end in our DFT code (257 atoms): 28 s on one H100.", "HSE06 elastic band in our DFT code (257 atoms): 88 s on one H100.", "HSE06 single point with a search for lower states in our DFT code, 4 runs (255 to 257 atoms): 32 to 33 s each on one H100.", "HISS single point with a search for lower states in our DFT code, 4 runs (255 to 257 atoms): 47 to 49 s each on one H100.", "HISS single point with a search for lower states in our DFT code (255 atoms): 512 s on 32 vCPUs (AMD EPYC).", "RPBE single point with a search for lower states in our DFT code, 5 runs (255 to 257 atoms): 70 to 220 s each on 16 vCPUs (AMD EPYC, Intel Xeon, Intel Xeon 6975P-C).", "r²SCAN+rVV10 single point with a search for lower states in our DFT code, 5 runs (255 to 257 atoms): 97 to 217 s each on 16 vCPUs (AMD EPYC, Intel Xeon).", "r²SCAN displacements of hydrogen in our DFT code, 3 runs (257 atoms): 393 to 489 s each on 16 vCPUs (AMD EPYC, Intel Xeon)."]}